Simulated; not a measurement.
{"formula": "LaCu2", "space_group": "P6/mmm", "property": "an error bar on a formation energy", "method": {"name": "BEEF-vdW's ensemble, starting from the crystal as relaxed in r²SCAN", "program": "VASP 6.6.1", "settings": {"compare": "elements"}, "run_in": "BEEF-vdW", "as_run": ["Energies in BEEF-vdW, by VASP. Each spread is one standard deviation over its ensemble of functionals, with the structures and densities held.", "The crystal was relaxed again in BEEF-vdW, without spin, as its ground state had no moments, and its volume grew by 4.2%."], "by_quantity": ["formation energy: BEEF-vdW, with its ensemble's spread"], "in_general": "The crystal, its elements and competing phases are relaxed in BEEF-vdW, a trained functional with an ensemble of variants (Wellendorff et al., 2012). Of our 124 nonmagnetic compounds, 65% had a measured enthalpy within one spread. BEEF-vdW's formation enthalpies were 0.18 eV per atom too shallow for insulators, 0.12 for carbides, nitrides and borides, and about right for intermetallics. The spread misses errors that all variants share, as in NiO. VASP gives the energies, their parts, forces and stresses, and ASE makes the ensemble's members from the parts. Our own scripts step the structures to their minima, take differences between phases, and work out the members' spread and shares."}, "notes": ["Energies in BEEF-vdW, by VASP. Each spread is one standard deviation over its ensemble of functionals, with the structures and densities held.", "It wasn't set against any competing phase."], "values": {"formation_energy_in_BEEF-vdW_in_eV_per_atom": -0.26, "spread_of_the_formation_energy_over_BEEF-vdW's_ensemble_in_eV_per_atom": 0.095}, "structure": {"cell": {"a": 4.297, "c": 3.872}, "sites": [["La", "1a", 0, 0, 0], ["Cu", "2d", "1/3", "2/3", 0.5]], "relaxed_in": "r²SCAN", "starting_structure": "a measured one from the Crystallography Open Database"}, "notes_on_the_results": {"notes": ["The crystal was relaxed again in BEEF-vdW, without spin, as its ground state had no moments, and its volume grew by 4.2%.", "Formation energy: −0.260 eV per atom, with a spread of 0.095, from double hcp La (space group P6_3/mmc) and fcc Cu (space group Fm-3m)."], "on_the_method": {"uncertainty_of_the_calculation": {"formation energy": "0.09 eV per atom"}}}, "run_times": {"this_calculation": ["VASP, BEEF-vdW single point (3 atoms, 5×5×5 k-mesh, light settings): 11 s on 16 vCPUs (Intel Xeon).", "The learned potential PET-OMat, finite-difference Hessian to precondition DFT's relaxation, 2 runs (3 atoms): 11 to 12 s each on 4 vCPUs (AMD EPYC).", "VASP, BEEF-vdW relaxation, 2 runs (3 atoms): 1.7 min (392 k-points, 4 steps) and 2.7 min (2,016 k-points, 3 steps) on 16 vCPUs.", "VASP, BEEF-vdW single point with its error ensemble, 3 runs: from 12 s (1 atom, 20×20×20 k-mesh) to 2.0 min (4 atoms, 980 k-points) on 16 vCPUs, summing to 3.0 min.", "Together these used 2.1 vCPU-hours."]}}